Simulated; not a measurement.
{"formula": "Bi6MgO4(PO4)4", "space_group": "P-1", "property": "effective masses", "method": {"name": "r²SCAN without spin–orbit coupling or phonons, as the bare bands' conductivity masses, averaged over each edge's carriers at 300 K", "program": "The DFT code and BoltzTraP2 26.3.1"}, "notes": ["A carrier's mass is the harmonic mean over directions.", "The distance to the next band is the least at one k-point, among the states within 0.1 eV of the edge.", "Spin–orbit coupling on its heavy atoms can change the masses markedly.", "Coordinates of k are in the reciprocal axes of the conventional cell.", "The remaining notes are on the crystal's structure and ground state.", "With spin–orbit coupling a gap in r²SCAN is usually too narrow, so it needn't be nearer the real one than the gap without."], "caution": "Some of these results are doubtful; see the notes after them.", "values": {"electron_mass_mₑ": 1.4, "electron_masses_by_direction_mₑ": {"at 6° from [111]": 0.67, "at 13° from [11−1]": 2.4, "at 2° from [1−10]": 3.6}, "electron_density_of_states_mass_mₑ": 1.7, "effective_density_of_conduction_states_at_300_K_per_cm3": 5.6e+19, "conduction_bottom_at": "zone-boundary point k = (0.5, −0.5, 0)", "distance_to_the_next_conduction_band_eV": 0.29, "hole_mass_mₑ": 5.1, "hole_masses_by_direction_mₑ": {"at 9° from [111]": 3.9, "at 15° from b": 5.2, "at 18° from [10−1]": 7.1}, "hole_density_of_states_mass_mₑ": 8.7, "effective_density_of_valence_states_at_300_K_per_cm3": 6.4e+20, "valence_top_at": "near k = (−0.16, 0.09, 0.19)", "distance_to_the_next_valence_band_eV": 0.05}, "structure": {"cell": {"a": 6.863, "b": 7.425, "c": 9.189, "alpha": 106.62, "beta": 95.67, "gamma": 110.24}, "sites": [["Bi", "2i", 0.1823, 0.7138, 0.6843], ["Bi", "2i", 0.342, 0.1398, 0.5048], ["Bi", "2i", 0.4301, 0.7791, 0.0835], ["Mg", "1a", 0, 0, 0], ["P", "2i", 0.0628, 0.2697, 0.7697], ["P", "2i", 0.3494, 0.3938, 0.2395], ["O", "2i", 0.0647, 0.8085, 0.4002], ["O", "2i", 0.0667, 0.8209, 0.1235], ["O", "2i", 0.1302, 0.2263, 0.2248], ["O", "2i", 0.1439, 0.5061, 0.8328], ["O", "2i", 0.2509, 0.2001, 0.7575], ["O", "2i", 0.3105, 0.9281, 0.9096], ["O", "2i", 0.3476, 0.6055, 0.3178], ["O", "2i", 0.3863, 0.3666, 0.0747], ["O", "2i", 0.4492, 0.9734, 0.6342], ["O", "2i", 0.4727, 0.6289, 0.6585]], "relaxed_in": "r²SCAN", "starting_structure": "a calculated one from the Open Quantum Materials Database"}, "ground_state": {"method": "r²SCAN", "program": "dft", "energy_above_hull_meV_per_atom": 4, "magnetic_order": "none"}, "notes_on_the_results": {"notes": ["The remaining notes are on the crystal's structure and ground state.", "Without spin–orbit coupling, a wide gap in r²SCAN of an oxide of Bi is typically within about 10% of the measured edge of absorption."], "on_the_method": {"known_error": "We have no test on bands as narrow as its holes', whose masses depend strongly on the functional, and whose real carriers often hop as small polarons."}}, "run_times": {"this_property": ["r²SCAN single point with band energies, 6 runs (31 atoms, 36 k-points): from 9 s (bands at 1 k-point) to 54 s (bands at 320 k-points) on 16 vCPUs, summing to 3.5 min.", "BoltzTraP2, band interpolation and Boltzmann transport (31 atoms, 7 bands, 578 irreducible k-points): 8 s on 4 vCPUs (AMD EPYC).", "Together these used 56 vCPU-minutes."]}}